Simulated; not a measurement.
{"title": "First ligand exchange, on β-Si₃N₄(0001) with 6.0 NH₂ and 6.0 NH per nm²: Ni(acac)₂ binds at N–H and loses acac as Hacac", "sort": "first ligand exchange", "process": "Steps of this sort occur in a precursor's half-cycle of atomic layer deposition. These molecules and this surface are one of many combinations that were calculated for comparison, and need not be a working process.", "equation": "N–H* + Ni(acac)₂ → N–Ni(acac)* + Hacac", "notation": "A star marks what is bound to the surface. acac is acetylacetonato.", "surface": "β-Si₃N₄(0001) with 6.0 NH₂ and 6.0 NH per nm²", "molecules": ["Ni(acac)₂, bis(acetylacetonato)nickel", "Hacac, acetylacetone (enol)"], "series": [{"series": "on several surfaces: Ni(acac)₂ binds at X–H and loses acac as Hacac", "what_changes": "the surface", "here": "β-Si₃N₄(0001) with 6.0 NH₂ and 6.0 NH per nm²"}, {"series": "on β-Si₃N₄(0001) with 6.0 NH₂ and 6.0 NH per nm²: M(acac)₂ binds at N–H and loses acac as Hacac", "what_changes": "the central atom M", "here": "Ni"}, {"series": "on β-Si₃N₄(0001) with 6.0 NH₂ and 6.0 NH per nm²: NiL₂ binds at N–H and loses L as HL", "what_changes": "the ligand L", "here": "acac"}], "method": {"slab": "The slab was cut from the bulk crystal, with five atomic planes. Its lowest layers are held at the bulk's places, and their cut bonds are capped with H. Its top was annealed with the learned potential PET-MAD-S 1.6, and r²SCAN+rVV10 then chose among several forms. The cell has r²SCAN+rVV10's own lattice constants. The crystal's own narrow channels run straight through the slab, to its held back. For this record DFT relaxed all but the 60 held atoms of the slab's 159 (Si₄₅N₆₉H₄₅), in a periodic cell of 13.16 by 13.16 Å at 120° (1.50 nm²) that is 27.5 Å high.", "dft": "Plane-wave PAW DFT in our DFT code, with a cutoff of 540 eV (around which the plane waves fade out), the Γ point alone, Gaussian smearing of 0.01 eV and a dipole correction. Each gas is one molecule in a box, at the same cutoff. Structures were converged on r²SCAN+rVV10's own forces, to 0.03 eV/Å unless a doubt says otherwise, by our optimiser, in which a learned potential only chooses the next point. Each energy is then a single point with a search for lower electronic states, magnetic ones included. The values in HSE06-D3(BJ), rev-vdW-DF2, RPBE and ωB97M-V are such single points on r²SCAN+rVV10's structures, and not those methods' own minima or saddles. RPBE has no dispersion term, so can put a state that dispersion binds, as it does a large adsorbed molecule, far too high.", "search": "Paths were searched with the potential PET-MAD (PET-MAD-S 1.6, learned from r²SCAN without spin), with D3(BJ) added. From 18 choices of reacting atoms it relaxed 208 poses with the bonds half made, tried to climb from 33 of them to saddles, and drove the bonds from 20 other starts, and found 8 paths, repeats included. The choices were of these sorts: at an NH₂ bonded to one Si, with that group's own hydrogen; at an NH bonded to two Si, with that group's own hydrogen; at an NH₂ bonded to one Si, with the proton of a neighbour, an NH bonded to two Si; at an NH bonded to two Si, with the proton of a neighbour, an NH₂ bonded to one Si; at an NH bonded to two Si, with that group's own hydrogen, from a start that also touches an NH₂ bonded to one Si; at an NH₂ bonded to one Si, with that group's own hydrogen, from a start that also touches an NH bonded to two Si; at an NH₂ bonded to one Si, with that group's own hydrogen, from a start that also touches an NH₂ bonded to one Si. A second learned potential made 174 further searches for saddles and relaxed 200 poses of the adsorbed gas. The path that is given began as the second potential's proposal. 3 of the lowest paths were then tried in DFT. The record gives one that runs downhill from the gas if there is one, and otherwise the lowest, preferring those without side reactions. Each saddle has a negative curvature in DFT, and was followed down on both sides. A lower path, or another reaction altogether, may exist. Any barrier between the gas and the path's start wasn't searched for in DFT.", "zero_point_terms": "They are harmonic, from the vibrations of 15 atoms at and around the reacting bonds, with all the others held. Each is for r²SCAN+rVV10's own states, and needn't suit a method whose value is between others. None is given for a value whose free molecule isn't wholly among those atoms.", "warnings": "The optimiser's points go through the program's interface for dynamics, which can warn of a trajectory's energy whenever the search jumps to an unrelated structure. A real change of electronic state at a given structure shows against its single point, and is then listed as a doubt."}, "known_errors": ["This sort of step missed our check against measurements. Against 4 measured apparent activation energies, of silanes with silica's OH and of water with Al–CH₃, with zero-point terms added, r²SCAN+rVV10 was off by 0.27 eV on average (31% of their mean size), and too low in 2. On the same structures the error was 0.26 eV (30%) in HSE06-D3(BJ), 0.28 eV (33%) in rev-vdW-DF2, 0.48 eV (56%) in RPBE. Of 5 differences over 0.3 eV between those cases, r²SCAN+rVV10 had the right sign in 3, and was off by 0.45 eV (55%) on average. One reference was measured in supercritical CO₂, and one is our slope through two measured rates. No barrier of a metal precursor, or on a nitride, was checked. As a rough test of energies, one molecule's ligand exchanges in r²SCAN+rVV10 released this share of a whole cycle's measured heat, which includes the film's condensation: 72% for Al₂O₃.", "In 97 random steps of this kind, searched with one potential, a second search with twice the tries found a path more than 0.1 eV lower, or one with no barrier, in 16, where barriers averaged 0.9 eV. Three slower ones hadn't ended, and neither search can find a mechanism that wasn't among its routes.", "On our structures, mostly of non-metals, VASP's single points repeated 133 of r²SCAN+rVV10's barriers to 0.008 eV on average (1% of their mean size), and 159 reaction energies to 0.012 eV (1%). A finer k-mesh moved such values by under 0.01 eV on average (under 1%), and by 0.17 eV at most.", "Energies are electronic ones, extrapolated to no smearing, with no zero-point, thermal or entropy terms and no spin–orbit coupling. They hold for this slab and coverage, and the slab's size wasn't varied for this case."], "doubts": ["Some of these results are doubtful; see the notes after them."], "reacting_bonds": {"site_and_mechanism": "at an NH₂ bonded to one Si, with that group's own hydrogen, from a start that also touches an NH₂ bonded to one Si", "bonds_to_form": ["H147–O177", "Ni160–N143"], "bonds_to_break": ["N143–H147"], "pairs_that_the_search_drew_together": ["Ni160–N134"], "bonds_free_to_break_or_stay": ["Ni160–O177", "Ni160–O181"]}, "outcome": "Two saddles were found on the path. The path's largest rise is from the path's start to the products apart.", "values": [{"quantity": "barrier", "definition": "The energy of saddle 2 less that of the path's start. It's the path's largest rise from a minimum to a later saddle.", "eV": {"r²SCAN+rVV10": 1.85, "HSE06-D3(BJ)": 1.86, "rev-vdW-DF2": 1.69, "RPBE": 1.63, "ωB97M-V": 1.85}, "agreement": "The slab's 4 methods with dispersion span 0.17 eV, or 9% of r²SCAN+rVV10's value.", "zero_point_term_to_add_eV": {"r²SCAN+rVV10": -0.05}}, {"quantity": "saddle's energy from the gas", "definition": "The energy of saddle 2 less that of the reactants apart. It's negative where the saddle lies below the gas's level.", "eV": {"r²SCAN+rVV10": 0.57, "HSE06-D3(BJ)": 0.25, "rev-vdW-DF2": 1.28, "RPBE": 2.41, "ωB97M-V": 0.23}, "agreement": "The slab's 4 methods with dispersion agree on the sign, and span 1.05 eV, or 184% of r²SCAN+rVV10's value. RPBE, without dispersion, has the same sign as r²SCAN+rVV10."}, {"quantity": "reverse barrier", "definition": "The energy of saddle 2 less that of the path's end. It's the largest such rise on the way back from the path's end.", "eV": {"r²SCAN+rVV10": 0.42, "HSE06-D3(BJ)": 0.45, "rev-vdW-DF2": 0.53, "RPBE": 0.46, "ωB97M-V": 0.33}, "agreement": "The slab's 4 methods with dispersion span 0.20 eV, or 48% of r²SCAN+rVV10's value.", "zero_point_term_to_add_eV": {"r²SCAN+rVV10": -0.01}}, {"quantity": "largest rise", "definition": "Each method's own largest rise from one state to a later one, between the reactants and the products, among the states that it calculated. In r²SCAN+rVV10 it's from the path's start to the products apart.", "eV": {"r²SCAN+rVV10": 2.33, "HSE06-D3(BJ)": 2.25, "rev-vdW-DF2": 1.82, "RPBE": 2.41, "ωB97M-V": 2.41}, "agreement": "The slab's 4 methods with dispersion span 0.59 eV, or 25% of r²SCAN+rVV10's value."}, {"quantity": "adsorption energy", "definition": "The energy of the path's start less that of the reactants apart. It's negative where the gas binds, before it reacts. Only places near the reacting sites were searched.", "eV": {"r²SCAN+rVV10": -1.29, "HSE06-D3(BJ)": -1.61, "rev-vdW-DF2": -0.41, "RPBE": 0.78, "ωB97M-V": -1.62}, "agreement": "The slab's 4 methods with dispersion agree on the sign, and span 1.21 eV, or 94% of r²SCAN+rVV10's value. RPBE, without dispersion, has the opposite sign to r²SCAN+rVV10."}, {"quantity": "reaction energy", "definition": "The energy of the products apart less that of the reactants apart. It's negative where the step releases energy. The surface after was relaxed from this path's end, and may not be in its lowest form.", "eV": {"r²SCAN+rVV10": 1.04, "HSE06-D3(BJ)": 0.64, "rev-vdW-DF2": 1.42, "RPBE": 1.73, "ωB97M-V": 0.79}, "agreement": "The slab's 4 methods with dispersion agree on the sign, and span 0.78 eV, or 75% of r²SCAN+rVV10's value. RPBE, without dispersion, has the same sign as r²SCAN+rVV10."}, {"quantity": "reaction energy to the lowest product found", "definition": "The same equation's energy, to the lowest product of a separate search over sites and conformers, which a learned potential proposed and DFT relaxed. No path to that product was calculated. This case's series take this value. Its route or site, before it relaxed: at an NH bonded to two Si, with the proton of a neighbour, an NH₂ bonded to one Si. In it N97 is bonded to Si70, Si86 and Ni160; H130 is bonded to N152; N152 is bonded to H130, H158, Si92 and Ni160; Ni160 is bonded to N97, O167, O163, N152 and N144.", "eV": {"r²SCAN+rVV10": -0.01, "HSE06-D3(BJ)": -0.37, "rev-vdW-DF2": 0.68, "RPBE": 1.23, "ωB97M-V": -0.29}, "agreement": "The slab's 4 methods with dispersion disagree on the sign, and span 1.05 eV."}, {"quantity": "reaction energy before anything leaves", "definition": "The energy of the path's end less that of the reactants apart.", "eV": {"r²SCAN+rVV10": 0.14, "HSE06-D3(BJ)": -0.2, "rev-vdW-DF2": 0.75, "RPBE": 1.95, "ωB97M-V": -0.1}, "agreement": "The slab's 4 methods with dispersion disagree on the sign, and span 0.95 eV, or 679% of r²SCAN+rVV10's value. RPBE, without dispersion, has the same sign as r²SCAN+rVV10."}, {"quantity": "desorption energy of what leaves", "definition": "The energy of the products apart less that of the path's end. It includes the surface's relaxation afterwards, and no barrier to it was searched for.", "eV": {"r²SCAN+rVV10": 0.89, "HSE06-D3(BJ)": 0.83, "rev-vdW-DF2": 0.66, "RPBE": -0.21, "ωB97M-V": 0.89}, "agreement": "The slab's 4 methods with dispersion agree on the sign, and span 0.23 eV, or 26% of r²SCAN+rVV10's value. RPBE, without dispersion, has the opposite sign to r²SCAN+rVV10."}], "rate_constants": {"about": "log₁₀ of rates in s⁻¹ over one saddle at one site, by harmonic transition-state theory. Each takes its method's energies, and r²SCAN+rVV10's quantum vibrations of the atoms that the zero-point terms cover, with those under 50 cm⁻¹ raised to that. The spread is that of the methods with dispersion. It isn't the whole error, since tunnelling, other paths, anharmonic motion and the other atoms' entropy are left out. None is given where a barrier is too low for the theory, or from a molecule that the method binds by under 3kT. They haven't been checked against measurements, and aren't rates of growth or etching.", "tables": [{"of": "From the path's start over saddle 2. The molecule can desorb instead, so this doesn't rank gases by how readily they react. The products lie above this saddle, so the whole step can be far slower.", "rates": [{"celsius": 100, "log10_per_second": {"r²SCAN+rVV10": -11.8, "HSE06-D3(BJ)": -11.9, "rev-vdW-DF2": -9.5, "RPBE": null, "ωB97M-V": -11.7}, "spread_in_decades": 2.4}, {"celsius": 200, "log10_per_second": {"r²SCAN+rVV10": -6.6, "HSE06-D3(BJ)": -6.6, "rev-vdW-DF2": -4.8, "RPBE": null, "ωB97M-V": -6.5}, "spread_in_decades": 1.8}, {"celsius": 300, "log10_per_second": {"r²SCAN+rVV10": -3.2, "HSE06-D3(BJ)": -3.2, "rev-vdW-DF2": -1.7, "RPBE": null, "ωB97M-V": -3.1}, "spread_in_decades": 1.5}, {"celsius": 400, "log10_per_second": {"r²SCAN+rVV10": -0.8, "HSE06-D3(BJ)": -0.8, "rev-vdW-DF2": 0.5, "RPBE": null, "ωB97M-V": -0.7}, "spread_in_decades": 1.3}]}, {"of": "Backwards from the path's end over saddle 2. The molecule can desorb instead, so this doesn't rank gases by how readily they react.", "rates": [{"celsius": 100, "log10_per_second": {"r²SCAN+rVV10": 7.0, "HSE06-D3(BJ)": 6.7, "rev-vdW-DF2": 5.6, "RPBE": null, "ωB97M-V": 8.2}, "spread_in_decades": 2.6}, {"celsius": 200, "log10_per_second": {"r²SCAN+rVV10": 8.2, "HSE06-D3(BJ)": 8.0, "rev-vdW-DF2": 7.1, "RPBE": null, "ωB97M-V": 9.2}, "spread_in_decades": 2.1}, {"celsius": 300, "log10_per_second": {"r²SCAN+rVV10": 9.0, "HSE06-D3(BJ)": 8.8, "rev-vdW-DF2": 8.1, "RPBE": null, "ωB97M-V": 9.8}, "spread_in_decades": 1.7}, {"celsius": 400, "log10_per_second": {"r²SCAN+rVV10": 9.6, "HSE06-D3(BJ)": 9.4, "rev-vdW-DF2": 8.8, "RPBE": null, "ωB97M-V": 10.3}, "spread_in_decades": 1.5}]}]}, "notes": ["HSE06-D3(BJ)'s values are less sure, since the program warned of the path's start, saddle 1, saddle 2, the path's end and the surface after the step (dispersion reference change)."], "states": {"about": "All of these are r²SCAN+rVV10's, unless a key names another method. An atom's number is its place in the cell, and a bonded neighbour is any atom within about 1.3 times the sum of the covalent radii, which at a saddle can be a mere contact. Energies count from the surface before the step, with any arriving gas far away. An imaginary wavenumber is from DFT's curvature along a direction that the optimiser's model gave, so its size is a lower limit. Stiff vibrations are the harmonic ones above 1300 cm⁻¹, of the atoms around the reacting bonds alone. Atoms' moments are Hirshfeld's. A slab's gap and edges are those of the whole thin slab at its k-points, surface states and underside included, so they aren't the material's own. Where a molecule has no bound empty level, its LUMO is a state of its box. The dipole is the whole cell's, and is positive where its positive end is on top.", "in_order": [{"state": "the surface before the step", "is": "a minimum", "lengths_Å": {"N143–H147": 1.01}, "stiff_vibrations_per_cm": [1534, 1538, 3523, 3525, 3624, 3625], "bonded_neighbours_Å": {"N134": "H140 1.01, H137 1.01, Si86 1.73", "N143": "H149 1.01, H147 1.01, Si89 1.73", "H147": "N143 1.01"}, "bader_charges_e": {"N134": -1.57, "N143": -1.57, "H147": 0.36}, "gap_eV": {"r²SCAN+rVV10": 3.73, "HSE06-D3(BJ)": 4.21}, "band_edges_from_the_vacuum_eV": {"r²SCAN+rVV10": {"highest_filled": -4.25, "lowest_empty": -0.52}, "HSE06-D3(BJ)": {"highest_filled": -4.84, "lowest_empty": -0.63}}, "dipole_e_Å": 0.76}, {"state": "the arriving gas", "is": "a molecule of NiC₁₀H₁₄O₄", "lengths_Å": {"Ni160–O177": 1.83, "Ni160–O181": 1.83}, "stiff_vibrations_per_cm": [1433, 1539], "bonded_neighbours_Å": {"Ni160": "O167 1.83, O177 1.83, O181 1.83, O163 1.83", "O177": "C176 1.27, Ni160 1.83", "O181": "C179 1.27, Ni160 1.83"}, "bader_charges_e": {"Ni160": 1.12, "O177": -1.15, "O181": -1.15}, "homo_lumo_gap_eV": {"r²SCAN+rVV10": 2.27, "HSE06-D3(BJ)": 4.26}}, {"state": "the path's start", "is": "a minimum", "energy_eV": -1.29, "lengths_Å": {"H147–O177": 2.34, "Ni160–N143": 2.04, "N143–H147": 1.02, "Ni160–N134": 4.24, "Ni160–O177": 1.99, "Ni160–O181": 1.98}, "stiff_vibrations_per_cm": [1448, 1527, 1568, 1597, 3383, 3484, 3530, 3625], "bonded_neighbours_Å": {"N134": "H140 1.01, H137 1.01, Si86 1.71", "N143": "H147 1.02, H149 1.02, Si89 1.77, Ni160 2.04", "H147": "N143 1.02", "Ni160": "O163 1.97, O181 1.98, O167 1.99, O177 1.99, N143 2.04", "O177": "C176 1.27, Ni160 1.99", "O181": "C179 1.27, Ni160 1.98"}, "bader_charges_e": {"N134": -1.59, "N143": -1.5, "H147": 0.38, "Ni160": 1.32, "O177": -1.22, "O181": -1.22, "sum over the atoms from the gas": -0.15}, "moments_muB": {"cell": 2.0, "Ni160": 1.67}, "gap_eV": {"r²SCAN+rVV10": 2.34, "HSE06-D3(BJ)": 3.85}, "dipole_e_Å": 0.48}, {"state": "saddle 1", "is": "a saddle", "energy_eV": -0.41, "lengths_Å": {"H147–O177": 1.81, "Ni160–N143": 2.02, "N143–H147": 1.03, "Ni160–N134": 3.54, "Ni160–O177": 2.96, "Ni160–O181": 1.91}, "angles_deg": {"N143–H147–O177": 149, "Ni160–O177–H147": 52, "H147–N143–Ni160": 94, "O177–Ni160–N143": 64, "O181–Ni160–N143": 97}, "imaginary_wavenumber_per_cm": 93, "stiff_vibrations_per_cm": [1462, 1525, 1595, 1608, 3267, 3420, 3516, 3609], "bonded_neighbours_Å": {"N134": "H140 1.01, H137 1.01, Si86 1.72", "N143": "H149 1.02, H147 1.03, Si89 1.76, Ni160 2.02", "H147": "N143 1.03", "Ni160": "O181 1.91, O167 1.91, O163 1.92, N143 2.02", "O177": "C176 1.25", "O181": "C179 1.27, Ni160 1.91"}, "bader_charges_e": {"N134": -1.58, "N143": -1.59, "H147": 0.46, "Ni160": 1.29, "O177": -1.24, "O181": -1.23}, "moments_muB": {"cell": 2.0, "Ni160": 1.66}, "gap_eV": {"r²SCAN+rVV10": 1.84, "HSE06-D3(BJ)": 3.55}, "dipole_e_Å": 0.41}, {"state": "intermediate 1", "is": "a minimum", "energy_eV": -0.45, "lengths_Å": {"H147–O177": 1.77, "Ni160–N143": 1.99, "N143–H147": 1.03, "Ni160–N134": 3.52, "Ni160–O177": 3.19, "Ni160–O181": 1.9}}, {"state": "saddle 2", "is": "a saddle", "energy_eV": 0.57, "lengths_Å": {"H147–O177": 0.99, "Ni160–N143": 1.96, "N143–H147": 2.15, "Ni160–N134": 2.36, "Ni160–O177": 3.64, "Ni160–O181": 2.11}, "angles_deg": {"N143–H147–O177": 139, "Ni160–O177–H147": 5, "H147–N143–Ni160": 80, "O177–Ni160–N143": 55, "O181–Ni160–N143": 83}, "imaginary_wavenumber_per_cm": 143, "stiff_vibrations_per_cm": [1377, 1488, 1581, 1582, 3320, 3472, 3506, 3544], "bonded_neighbours_Å": {"N134": "H140 1.01, H137 1.02, Si86 1.78", "N143": "H149 1.02, Si89 1.70, Ni160 1.96", "H147": "O177 0.99", "Ni160": "O163 1.96, O167 1.96, O181 2.11, N143 1.96", "O177": "H147 0.99, C176 1.32", "O181": "C179 1.25, Ni160 2.11"}, "bader_charges_e": {"N134": -1.49, "N143": -1.73, "H147": 0.64, "Ni160": 1.24, "O177": -1.19, "O181": -1.22}, "moments_muB": {"cell": 2.0, "Ni160": 1.63}, "gap_eV": {"r²SCAN+rVV10": 1.82, "HSE06-D3(BJ)": 2.85}, "dipole_e_Å": 0.81}, {"state": "the path's end", "is": "a minimum", "energy_eV": 0.14, "lengths_Å": {"H147–O177": 1.01, "Ni160–N143": 1.86, "N143–H147": 3.54, "Ni160–N134": 3.45, "Ni160–O177": 3.9, "Ni160–O181": 2.05}, "stiff_vibrations_per_cm": [1342, 1507, 1573, 1574, 2832, 3526, 3550, 3629], "bonded_neighbours_Å": {"N134": "H140 1.01, H137 1.01, Si86 1.71", "N143": "H149 1.01, Si89 1.70, Ni160 1.86", "H147": "O177 1.01", "Ni160": "N143 1.86, O167 1.93, O163 1.96, O181 2.05", "O177": "H147 1.01, C176 1.31", "O181": "C179 1.27, Ni160 2.05"}, "bader_charges_e": {"N134": -1.6, "N143": -1.72, "H147": 0.65, "Ni160": 1.22, "O177": -1.19, "O181": -1.21}, "moments_muB": {"cell": 2.0, "Ni160": 1.61, "N143": 0.11}, "gap_eV": {"r²SCAN+rVV10": 1.39, "HSE06-D3(BJ)": 2.38}, "dipole_e_Å": 0.96}, {"state": "the surface after the step", "is": "a minimum", "lengths_Å": {"Ni160–N143": 1.85, "Ni160–N134": 3.13}, "stiff_vibrations_per_cm": [1594, 3501, 3579, 3599], "bonded_neighbours_Å": {"N134": "H140 1.01, H137 1.01, Si86 1.71", "N143": "H149 1.01, Si89 1.70, Ni160 1.85", "Ni160": "N143 1.85, O167 1.92, O163 1.96"}, "bader_charges_e": {"N134": -1.59, "N143": -1.7, "Ni160": 1.14}, "moments_muB": {"cell": 2.0, "Ni160": 1.6, "N143": 0.12}, "gap_eV": {"r²SCAN+rVV10": 1.5, "HSE06-D3(BJ)": 3.21}, "band_edges_from_the_vacuum_eV": {"r²SCAN+rVV10": {"highest_filled": -4.24, "lowest_empty": -2.74}, "HSE06-D3(BJ)": {"highest_filled": -4.78, "lowest_empty": -1.57}}, "dipole_e_Å": 0.76}, {"state": "the leaving gas", "is": "a molecule of C₅H₈O₂", "lengths_Å": {"H147–O177": 1.03}, "stiff_vibrations_per_cm": [1336, 1554, 1633, 2610], "bonded_neighbours_Å": {"H147": "O177 1.03", "O177": "H147 1.03, C176 1.31", "O181": "C179 1.25"}, "bader_charges_e": {"H147": 0.64, "O177": -1.2, "O181": -1.2}, "homo_lumo_gap_eV": {"r²SCAN+rVV10": 4.08, "HSE06-D3(BJ)": 4.96}}]}, "structures": {"about": "Positions in Å of the reacting groups and the atoms that hold them, with the vacuum along +z. The slab is periodic in its plane, so two bonded atoms may be printed a cell apart. The minima and saddles are r²SCAN+rVV10's.", "the path's start": "Si86 1.53 9.80 13.01; Si89 3.88 11.60 13.00; N134 2.09 8.96 14.40; H137 2.09 9.50 15.25; H140 1.74 8.03 14.55; N143 4.48 12.42 14.45; H147 4.12 13.37 14.48; H149 5.49 12.56 14.31; Ni160 4.28 11.98 16.43; C161 4.22 7.79 17.14; C162 3.74 9.21 17.05; O163 4.51 10.02 16.46; C164 2.47 9.54 17.57; C165 1.82 10.76 17.34; C166 0.38 10.92 17.77; O167 2.32 11.76 16.74; H168 3.57 7.16 17.75; H169 5.24 7.77 17.53; H170 4.25 7.38 16.12; H171 1.92 8.77 18.08; H172 0.26 11.87 18.29; H173 0.05 10.10 18.40; H174 -0.25 10.96 16.87; C175 4.57 16.19 17.14; C176 4.98 14.74 17.06; O177 4.05 13.93 16.75; C178 6.31 14.40 17.35; C179 6.82 13.09 17.32; C180 8.22 12.84 17.83; O181 6.19 12.06 16.92; H182 5.39 16.85 17.44; H183 4.19 16.49 16.16; H184 3.74 16.29 17.85; H185 6.97 15.19 17.68; H186 8.14 12.45 18.85; H187 8.71 12.08 17.23; H188 8.82 13.75 17.86", "saddle 1": "Si86 1.53 9.81 13.01; Si89 3.88 11.60 12.98; N134 2.08 8.97 14.41; H137 1.94 9.48 15.27; H140 1.77 8.01 14.51; N143 4.50 12.33 14.46; H147 4.10 13.20 14.81; H149 5.50 12.51 14.36; Ni160 4.09 11.31 16.15; C161 3.84 7.33 17.47; C162 3.48 8.78 17.31; O163 4.34 9.49 16.72; C164 2.24 9.24 17.77; C165 1.71 10.51 17.51; C166 0.31 10.85 17.93; O167 2.31 11.43 16.86; H168 3.13 6.78 18.08; H169 4.84 7.24 17.89; H170 3.87 6.88 16.47; H171 1.60 8.54 18.30; H172 0.32 11.79 18.48; H173 -0.13 10.07 18.55; H174 -0.30 11.00 17.04; C175 4.32 16.37 16.99; C176 4.55 14.89 16.78; O177 3.64 14.23 16.23; C178 5.79 14.37 17.24; C179 6.20 13.05 17.41; C180 7.56 12.80 18.01; O181 5.55 11.98 17.18; H182 5.12 16.86 17.55; H183 4.22 16.85 16.01; H184 3.37 16.51 17.51; H185 6.50 15.11 17.62; H186 7.44 12.34 18.99; H187 8.09 12.07 17.39; H188 8.16 13.70 18.10", "saddle 2": "Si86 1.57 9.85 12.97; Si89 3.88 11.62 13.03; N134 2.22 9.22 14.50; H137 1.47 8.91 15.13; H140 2.81 8.40 14.40; N143 4.15 12.15 14.62; H147 3.41 13.46 16.16; H149 5.08 12.49 14.85; Ni160 3.33 10.83 15.81; C161 3.64 7.26 18.04; C162 3.08 8.55 17.51; O163 3.87 9.23 16.78; C164 1.75 8.90 17.82; C165 1.10 10.08 17.44; C166 -0.32 10.33 17.89; O167 1.60 10.99 16.70; H168 2.94 6.72 18.67; H169 4.55 7.47 18.61; H170 3.93 6.63 17.20; H171 1.20 8.22 18.45; H172 -0.34 11.24 18.50; H173 -0.72 9.50 18.47; H174 -0.94 10.52 17.02; C175 4.56 16.32 17.02; C176 4.47 14.84 16.92; O177 3.36 14.43 16.36; C178 5.46 13.99 17.39; C179 5.28 12.58 17.49; C180 6.47 11.71 17.77; O181 4.17 12.04 17.33; H182 5.53 16.64 17.40; H183 4.37 16.76 16.03; H184 3.78 16.67 17.69; H185 6.38 14.44 17.73; H186 6.19 10.89 18.43; H187 6.79 11.26 16.82; H188 7.32 12.26 18.18", "the path's end": "Si86 1.52 9.80 13.04; Si89 3.92 11.65 13.03; N134 1.86 8.95 14.49; H137 1.74 7.95 14.47; H140 2.66 9.21 15.05; N143 4.29 12.50 14.46; H147 3.25 14.39 17.26; H149 5.23 12.87 14.53; Ni160 3.34 11.75 15.87; C161 4.24 8.02 17.68; C162 3.47 9.26 17.34; O163 4.06 10.05 16.53; C164 2.18 9.44 17.85; C165 1.32 10.49 17.49; C166 -0.12 10.45 17.91; O167 1.65 11.50 16.78; H168 3.74 7.40 18.42; H169 5.23 8.29 18.05; H170 4.40 7.44 16.77; H171 1.78 8.67 18.49; H172 -0.39 11.39 18.39; H173 -0.33 9.62 18.58; H174 -0.73 10.36 17.01; C175 4.73 17.21 17.13; C176 4.50 15.75 17.26; O177 3.24 15.40 17.23; C178 5.51 14.82 17.37; C179 5.23 13.44 17.34; C180 6.32 12.42 17.30; O181 4.02 13.04 17.31; H182 5.78 17.48 17.24; H183 4.38 17.53 16.14; H184 4.13 17.75 17.87; H185 6.54 15.15 17.40; H186 6.06 11.58 17.95; H187 6.38 12.02 16.28; H188 7.28 12.84 17.58"}, "notes_on_the_results": {"doubts": ["The program warned of the lowest product in HSE06-D3(BJ) (dispersion reference change).", "The total spin changes between the reactants apart and the path's start. The crossing between the spin states wasn't calculated, and may lie higher or slow the step.", "This path's product lies 1.1 eV above the lowest that was found in r²SCAN+rVV10, so the rise to it is this path's alone, and the step's may be far lower."]}, "run_times": ["search for the step's paths with the learned potential PET-MAD and D3(BJ) (188 atoms): 8,060 s on 16 vCPUs (AMD EPYC).", "first guesses at the step's saddles with the learned potential PET-MAD and D3(BJ) (188 atoms): 1,000 s on 16 vCPUs (AMD EPYC).", "searches for saddles and their ends with a learned potential, and not DFT, 3 runs (188 atoms): 76 to 762 s each on one shared H100.", "turning groups about their bonds, with no energies: 4 s on 4 vCPUs (AMD EPYC).", "relaxations with a learned potential, and not DFT, 2 runs (173 to 188 atoms): 46 to 79 s each on one shared H100.", "checks of the proposed structures with the learned potential PET-MAD and D3(BJ), 2 runs (188 atoms): 165 to 971 s each on 8 vCPUs (AMD EPYC).", "r²SCAN+rVV10 relaxation in our DFT code, with the learned potential PET-MAD choosing the steps, 18 runs (159 to 188 atoms): 39 to 2,719 s each on 16 vCPUs (AMD EPYC, Intel Xeon).", "r²SCAN+rVV10 single point in our DFT code, with a search for lower electronic states, 27 runs (159 to 188 atoms): 52 to 1,848 s each on 16 vCPUs (AMD EPYC, AMD EPYC 9755, Intel Xeon, Intel Xeon 6975P-C, Intel Xeon Platinum 8488C).", "r²SCAN+rVV10 relaxation of a molecule in our DFT code, with the learned potential PET-MAD choosing the steps (29 atoms): 91 s on 16 vCPUs (Intel Xeon).", "r²SCAN+rVV10 single point of a molecule in our DFT code, with a search for lower electronic states (29 atoms): 116 s on 16 vCPUs (AMD EPYC).", "r²SCAN+rVV10 search for saddles and their ends in our DFT code, with the learned potential PET-MAD choosing the steps, 6 runs (188 atoms): 1,039 to 16,140 s each on 16 vCPUs (AMD EPYC, Intel Xeon).", "search for the lowest product with the learned potential PET-MAD and D3(BJ) (188 atoms): 1,040 s on 16 vCPUs (AMD EPYC).", "r²SCAN+rVV10 relaxation of a molecule in our DFT code, with the learned potential PET-MAD choosing the steps, 2 runs (15 atoms): 59 to 68 s each on 8 vCPUs (Intel Xeon).", "r²SCAN+rVV10 single point of a molecule in our DFT code, with a search for lower electronic states, 2 runs (15 atoms): 56 to 90 s each on 8 vCPUs (Intel Xeon).", "rev-vdW-DF2 single point in our DFT code, with a search for lower electronic states, 2 runs (159 to 173 atoms): 59 to 126 s each on 16 vCPUs (AMD EPYC, Intel Xeon).", "RPBE single point in our DFT code, with a search for lower electronic states, 2 runs (159 to 173 atoms): 32 to 64 s each on 16 vCPUs (AMD EPYC, Intel Xeon).", "HSE06-D3(BJ) single point in our DFT code, with a search for lower electronic states (173 atoms): 20 s on one H100.", "ωB97M-V single point in our DFT code, with a search for lower electronic states (173 atoms): 51 s on one H100.", "rev-vdW-DF2 single point of a molecule in our DFT code, with a search for lower electronic states (29 atoms): 56 s on 16 vCPUs (Intel Xeon).", "RPBE single point of a molecule in our DFT code, with a search for lower electronic states (29 atoms): 34 s on 16 vCPUs (Intel Xeon).", "HSE06-D3(BJ) single point of a molecule in our DFT code, with a search for lower electronic states (29 atoms): 30 s on one H100.", "ωB97M-V single point of a molecule in our DFT code, with a search for lower electronic states (29 atoms): 53 s on one H100.", "rev-vdW-DF2 single point of a molecule in our DFT code, with a search for lower electronic states (15 atoms): 28 s on 8 vCPUs (Intel Xeon).", "RPBE single point of a molecule in our DFT code, with a search for lower electronic states (15 atoms): 16 s on 8 vCPUs (Intel Xeon).", "HSE06-D3(BJ) single point of a molecule in our DFT code, with a search for lower electronic states (15 atoms): 41 s on 8 vCPUs (Intel Xeon).", "ωB97M-V single point of a molecule in our DFT code, with a search for lower electronic states (15 atoms): 142 s on 8 vCPUs (Intel Xeon).", "HSE06-D3(BJ) single point in our DFT code, with a search for lower electronic states (159 atoms): 16 s on one H200.", "ωB97M-V single point in our DFT code, with a search for lower electronic states (159 atoms): 24 s on one H200.", "rev-vdW-DF2 single points on 5 structures in our DFT code, with a search for lower electronic states (188 atoms): 1,000 s on 16 vCPUs (Intel Xeon).", "RPBE single points on 5 structures in our DFT code, with a search for lower electronic states (188 atoms): 670 s on 16 vCPUs (Intel Xeon).", "HSE06-D3(BJ) single points on 5 structures in our DFT code, with a search for lower electronic states (188 atoms): 126 s on one H100.", "ωB97M-V single points on 5 structures in our DFT code, with a search for lower electronic states (188 atoms): 350 s on one H100.", "r²SCAN+rVV10 force constants by finite differences in our DFT code, 7 runs (29 to 188 atoms): 469 to 3,184 s each on 16 vCPUs (AMD EPYC, Intel Xeon, Intel Xeon Platinum 8488C).", "r²SCAN+rVV10 force constants by finite differences in our DFT code (15 atoms): 205 s on 8 vCPUs (Intel Xeon)."]}